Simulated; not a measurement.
{"formula": "CoUI6", "space_group": "P-1", "property": "effective masses", "method": {"name": "r²SCAN+U+rVV10 without spin–orbit coupling or phonons, as the bare bands' conductivity masses, averaged over each edge's carriers at 300 K", "program": "The DFT code and BoltzTraP2 26.3.1"}, "notes": ["A carrier's mass is the harmonic mean over directions.", "The distance to the next band is the least at one k-point, among the states within 0.1 eV of the edge.", "The moments are held in their order, which a real crystal may have lost at 300 K. Another order, even of nearly the same energy, can halve or double a heavy mass.", "Values are capped at 50 mₑ. A heavier mass is only rough, and the interpolation's noise can make it far too light.", "These masses can depend strongly on the U, and with the same U two codes differed by a quarter in one of our tests. Real carriers in such a crystal may hop as small polarons, which are left out.", "In reality an actinide's 5f bands are much changed by spin–orbit coupling and by correlation, which are left out, so the figures for any edge that is made of them are only a rough guide.", "The remaining notes are on the crystal's structure and ground state.", "A partly filled 5f shell has several states in r²SCAN, and a calculation can end in one that is up to 0.1 eV per atom above the lowest, with another gap and another ranking of the magnetic orders. An order of the 5f electrons can distort a crystal far more here than it really does: in our tests it strained a cubic one by 3.5%.", "The ground state's moments on uranium are the spins alone, without the orbital moments that spin–orbit coupling brings. The real moments on uranium, and their order, may be quite different, or they may vanish.", "r²SCAN puts the filled 5f levels of uranium too high and the empty ones too low, so the real gap may be much wider than r²SCAN's, as it was by 1.5 to 2 eV in our tests of three dioxides.", "The ground state leaves out spin–orbit coupling, which may narrow its gap.", "r²SCAN+U+rVV10 can choose the wrong magnetic order, or give one to a crystal that really has none."], "caution": "Some of these results are doubtful; see the notes after them.", "values": {"electron_mass_mₑ": 5.4, "electron_masses_by_direction_mₑ": {"at 20° from a": 2.1, "at 20° from b": 14, "normal to the ab plane": "over 50"}, "electron_density_of_states_mass_mₑ": 6.5, "effective_density_of_conduction_states_at_300_K_per_cm3": 4.1e+20, "distance_to_the_next_conduction_band_of_its_spin_eV": 0.06, "hole_mass_mₑ": 23, "hole_masses_by_direction_mₑ": {"along a": 8.5, "at 5° from c": "over 50", "at 5° from the normal to the ac plane": "over 50"}, "hole_density_of_states_mass_mₑ": 13, "effective_density_of_valence_states_at_300_K_per_cm3": 1.2e+21, "distance_to_the_next_valence_band_of_its_spin_eV": 0.0}, "structure": {"cell": {"a": 6.985, "b": 7.229, "c": 7.253, "alpha": 119.73, "beta": 90.39, "gamma": 90.04}, "sites": [["Co", "1a", 0, 0, 0], ["U", "1d", 0.5, 0, 0], ["I", "2i", 0.2307, 0.0042, 0.3233], ["I", "2i", 0.2331, 0.3243, 0.001], ["I", "2i", 0.2331, 0.6789, 0.6757]], "relaxed_in": "r²SCAN+U+rVV10 (U = 2.3 eV on Co)", "starting_structure": "a calculated one from the Alexandria database"}, "ground_state": {"method": "r²SCAN+U+rVV10", "program": "dft", "energy_above_hull_meV_per_atom": 7, "magnetic_order": "antiferromagnetic"}, "notes_on_the_results": {"notes": ["Electrons: 2.07 mₑ at 20° from a, 14.2 at 20° from b and 3600 normal to the ab plane, with a harmonic mean of 5.42. Their density-of-states mass, with all bands and valleys, is 6.49 mₑ. At the edge's own wavevector, the next band of its spin lies 0.18 eV higher. Among the states within 0.1 eV of the edge, that vertical distance falls to about 0.06 eV.", "Holes: 8.53 mₑ along a, 140 at 5° from c and 150 at 5° from the normal to the ac plane, with a harmonic mean of 22.9. Their density-of-states mass, with all bands and valleys, is 13.1 mₑ. At the edge's own wavevector, the next band of its spin lies 0.07 eV lower. Among the states within 0.1 eV of the edge, that vertical distance falls to zero.", "HSE06 puts a band edge in another valley, so the masses may differ from these.", "The gap of these bands, 0.89 eV, is well under HSE06's, 2.46, so their edges may be other states than the real ones, or have other shapes.", "The magnetic cell is twice as large as the crystal's primitive cell. That folds the bands, so the next band can be the same one, brought from another wavevector.", "The remaining notes are on the crystal's structure and ground state.", "The crystal's structure is within 0.1 Å of space group P-31m.", "The crystal's relaxation began in space group C2/m with 8 atoms in the primitive cell, and didn't keep that symmetry."], "on_the_method": {"known_error": "We have no test on magnets or on bands as narrow as its electrons' and holes', whose masses depend strongly on the functional and the U, and whose real carriers often hop as small polarons."}}, "run_times": {"this_property": ["r²SCAN+U+rVV10 single point with band energies, 2 runs (16 atoms, 64 k-points, bands at 46 k-points, spin-polarised): 4.0 to 7.0 min each on 16 vCPUs (Intel Xeon).", "r²SCAN+U+rVV10 single point with band energies, 4 runs (16 atoms, 64 k-points, spin-polarised): from 7.7 min (bands at 320 k-points) to 20 min (bands at 293 k-points) on 32 vCPUs, summing to 49 min.", "BoltzTraP2, band interpolation and Boltzmann transport (16 atoms, 12 bands, 307 irreducible k-points): 4 s on 4 vCPUs (Intel Xeon).", "Together these used 29 vCPU-hours."]}}